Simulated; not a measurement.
{"formula": "Cs2Pd(N3)4", "space_group": "P2_1/c", "property": "effective masses", "method": {"name": "r²SCAN without spin–orbit coupling or phonons, as the bare bands' conductivity masses, averaged over each edge's carriers at 300 K", "program": "The DFT code and BoltzTraP2 26.3.1"}, "notes": ["A carrier's mass is the harmonic mean over directions.", "The distance to the next band is the least at one k-point, among the states within 0.1 eV of the edge.", "A density-of-states mass gives the effective density of states at 300 K, and can lie under the conductivity mass where a band isn't parabolic.", "Coordinates of k are in the reciprocal axes of the conventional cell.", "The remaining notes are on the crystal's structure and ground state.", "r²SCAN makes azides too stable beside N₂. So an azide can seem stable though the real one would release energy by giving off N₂.", "The gap in r²SCAN is typically 20 to 30% too narrow, by our tests."], "caution": "Some of these results are doubtful; see the notes after them.", "structure": {"cell": {"a": 7.158, "b": 7.331, "c": 11, "beta": 104.83}, "sites": [["Cs", "4e", 0.2901, 0.161, 0.3184], ["Pd", "2a", 0, 0, 0], ["N", "4e", 0.1336, 0.5731, 0.3649], ["N", "4e", 0.1585, 0.6794, 0.6265], ["N", "4e", 0.1928, 0.6685, 0.0993], ["N", "4e", 0.2343, 0.5198, 0.0825], ["N", "4e", 0.2935, 0.6348, 0.3887], ["N", "4e", 0.4471, 0.6945, 0.4025]], "relaxed_in": "r²SCAN", "starting_structure": "a calculated one from the Open Quantum Materials Database"}, "values": {"electron_mass_mₑ": 12, "electron_masses_by_direction_mₑ": {"at 15° from a": 8.6, "along b": 9.0, "at 15° from the normal to the ab plane": 48}, "electron_density_of_states_mass_mₑ": 8.6, "effective_density_of_conduction_states_at_300_K_per_cm3": 6.3e+20, "conduction_bottom_at": "zone-boundary point k = (0.5, 0, 0)", "distance_to_the_next_conduction_band_eV": 0.0, "hole_mass_mₑ": 9.6, "hole_masses_by_direction_mₑ": {"at 16° from c": 7.6, "along b": 7.9, "at 16° from the normal to the bc plane": 19}, "hole_density_of_states_mass_mₑ": 14, "effective_density_of_valence_states_at_300_K_per_cm3": 1.3e+21, "valence_top_at": "zone-boundary point k = (0.5, 0, 0)", "distance_to_the_next_valence_band_eV": 0.0}, "ground_state": {"method": "r²SCAN", "program": "dft", "energy_above_hull_meV_per_atom": 285, "magnetic_order": "none"}, "notes_on_the_results": {"notes": ["HSE06 puts the valence top at Γ, so the holes' masses may differ from these."], "on_the_method": {"known_error": "We have no test on bands as narrow as its electrons' and holes', whose masses depend strongly on the functional, and whose real carriers often hop as small polarons."}}, "run_times": {"this_property": ["r²SCAN single point with band energies, 5 runs (30 atoms, 24 k-points): from 12 s (bands at 32 k-points) to 41 s (bands at 320 k-points) on 16 vCPUs (AMD EPYC), summing to 2.4 min.", "BoltzTraP2, band interpolation and Boltzmann transport (30 atoms, 6 bands, 481 irreducible k-points): 3 s on 4 vCPUs (AMD EPYC).", "Together these used 39 vCPU-minutes."]}}